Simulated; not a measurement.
{"property": "adsorption energy", "adsorbate": "HfCp(NMe2)3", "adsorbate_name": "(cyclopentadienyl)tris(dimethylamido)hafnium", "adsorbate_formula": "C11H23HfN3", "surface": "bare θ-TaN(0001), ending in Ta", "series": ["Adsorption of compounds of Hf on bare θ-TaN(0001), ending in Ta, changing the ligands"], "definition": "The energy of the slab with one adsorbate, less those of the relaxed clean slab and the free adsorbate, so that a negative one means binding. It has no zero-point, thermal or spin–orbit term.", "method": "Plane-wave PAW DFT, with a dipole correction and Gaussian smearing of 0.2 eV, extrapolated to none. r²SCAN+rVV10 relaxed the slabs at a cutoff of 570 eV with a shifted 2×2 mesh, and their energies are single points with a shifted 3×3 mesh. rev-vdW-DF2 and vdW-DF2 each relaxed the lowest structure and its references again, with no search of its own (so a looser form may be lower in it) and with the slab scaled to its own lattice, at 510 eV (570 for vdW-DF2). The free adsorbate is in a box, at Γ with 0.01 eV of smearing, relaxed from a conformer that the learned potential OrbMol chose. The DFT code's cutoffs are the middle of a smooth edge, and its single points have its search for lower electronic states. The slab's runs have no spin.", "slab": "The slab was cut from the bulk crystal, with 7 atomic layers, and Ta outermost on both sides. The lowest 3 are held at the bulk's places. Its cell has 48 Ta and 36 N, and one adsorbate on one side, which is 1.12 per nm².", "search": "The learned potential PET-MAD with D3 and another learned potential proposed poses from 240 starts and 48 further moves. DFT took a few steps in 11 trials, and went on to relax 5. The search was for the whole molecule, and didn't look for its reactions, whose products may lie much lower. DFT also started from the structure that was found for ZrCp(NMe2)3 on the same slab, with its metal replaced. A further search with PET-MAD, from 80 more starts, let the molecule's ligands slip on its metal, and DFT's trials include its best whole poses. Starts were put in contact, so a barrier may lie between the gas and a structure here.", "known_errors": "Against 5 measured energies of small molecules on RuO₂, IrO₂ and TiN, r²SCAN+rVV10 failed our check. It missed them by 0.47 eV on average (41% of their mean), mostly binding too strongly. The other methods' errors in the energies were 31% in rev-vdW-DF2, 17% in vdW-DF2 and 36% in RPBE. None of those adsorbates had Hf. Against the RPA on its own structures, on Cu, Ru, Mo and TiN, r²SCAN+rVV10 bound molecules more strongly by 0.42 eV on average (44%, in 38 cases), and atoms and radicals by 0.45 eV (12%, in 17). rev-vdW-DF2 did so by 21% and 13%. In 70 random cases, two searches that were at least as thorough as this one differed by over 0.05 eV in five (by up to 1.2 eV, or about 50%), and in a sixth only one of them found a minimum with the molecule whole. So a lower structure is missed in a few per cent or more. In 25 cases, 1.3 to 2 times the area moved the energy by 0.02 eV on average (1%), and 0.19 at most. On ten metallic faces two more held layers moved CO's and O's energies by 0.06 eV on average (2%), and by 0.13 at most.", "notes": ["A ligand has slipped or loosened, so that 1 of the molecule's 5 Hf–C bonds are still near a normal length.", "θ-TaN has the structure of WC, and isn't the usual hexagonal phase, ε. Barrier films are mostly cubic or amorphous.", "The energies here count from a higher, metastable form."], "doubts": ["Some of these results are doubtful; see the notes after them."], "adsorption_energy_eV": {"r²SCAN+rVV10": -5.41, "rev-vdW-DF2": -4.64, "vdW-DF2": -2.22}, "agreement": "The 3 functionals agree on the sign. They span 3.19 eV, or 59% of r²SCAN+rVV10's value.", "in_r²SCAN+rVV10": {"geometry": {"about": "A bond here is a distance within 0.4 Å of the sum of two covalent radii, or 0.3 Å with H.", "binding": "2 of its C are each bonded to 1 Ta of the surface; 2 of its C are each bonded to 2 Ta of the surface; 1 of its C is bonded to 3 Ta of the surface; 2 of its N are each bonded to 1 Ta of the surface; 1 of its H is bonded to 1 Ta of the surface. Within the adsorbate 4 Hf–C bonds opened and 1 Hf–H bond formed.", "bonds_to_the_surface": {"adsorbate C (which had bonds to 2 C, 1 H and 1 Hf) to surface Ta (which had 3 N among its neighbours)": {"ang": [2.09, 2.19, 2.3, 2.33, 2.35, 2.41, 2.42, 2.47, 2.5], "bond_index_ICOBI": [0.62, 0.44, 0.45, 0.32, 0.38, 0.28, 0.31, 0.3, 0.28]}, "adsorbate N (which had bonds to 2 C and 1 Hf) to surface Ta (which had 3 N among its neighbours)": {"ang": [2.37, 2.43], "bond_index_ICOBI": [0.4, 0.37]}, "adsorbate H (which had bonds to 1 C) to surface Ta (which had 3 N among its neighbours)": {"ang": [2.26], "bond_index_ICOBI": [0.06]}}, "height_of_its_lowest_C_over_the_outermost_Ta_ang": 1.71, "its_most_changed_bonds_free_and_adsorbed_ang": {"Hf–C": [[2.559, 4.787], [2.554, 4.659], [2.535, 3.517], [2.537, 3.424]], "C–C": [[1.41, 1.571], [1.414, 1.544], [1.412, 1.516], [1.418, 1.51]], "Hf–N": [[2.036, 2.129], [2.047, 2.128], [2.042, 2.094]]}, "largest_move_in_the_slab_but_for_H_ang": {"Ta": 0.15}, "shortest_distance_to_its_periodic_images_ang": 2.02}, "parts_of_the_energy_eV": {"straining_the_slab": 0.43, "straining_the_adsorbate": 7.7, "between_its_periodic_images_without_the_slab": -0.09, "joining_the_two_in_those_shapes": -13.45}, "rVV10's_term_within_the_whole_eV": -1.57, "bader_charges_e": {"warning": "Some basins in these runs were ill defined or lay off the nuclei, so these charges are less sure than usual.", "net_on_the_adsorbate's_atoms": -2.19, "at_its_closest_bonds_before_and_after": {"adsorbate N (which had bonds to 2 C and 1 Hf)": [-1.25, -1.26], "adsorbate C (which had bonds to 2 C, 1 H and 1 Hf)": [-0.16, -0.3], "adsorbate H (which had bonds to 1 C)": [0.04, -0.04], "surface Ta (which had 3 N among its neighbours)": [0.79, 1.27]}}, "dipole_of_the_free_adsorbate_debye": 0.21, "work_function_clean_and_covered_eV": [5.23, 2.98], "d_band_centre_of_the_clean_site_from_the_fermi_level_eV": {"Ta": 1.42}, "other_relaxed_structures": [{"binding": "Its Hf is bonded to 1 Ta of the surface; 2 of its C are each bonded to 1 Ta of the surface; 2 of its C are each bonded to 2 Ta of the surface; 1 of its C is bonded to 3 Ta of the surface; 2 of its N are each bonded to 1 Ta of the surface; 1 of its H is bonded to 1 Ta of the surface. Within the adsorbate 3 Hf–C bonds opened and 1 Hf–H bond formed.", "closest_bonds": ["adsorbate Hf (which had bonds to 5 C and 3 N) to surface Ta (which had 3 N among its neighbours), 2.98 Å", "adsorbate C (which had bonds to 2 C, 1 H and 1 Hf) to surface Ta (which had 3 N among its neighbours), 2.11 Å"], "energy_from_the_same_zero_eV": -4.57}, {"binding": "3 of its N are each bonded to 1 Ta of the surface; 4 of its H are each bonded to 1 Ta of the surface.", "closest_bonds": ["adsorbate N (which had bonds to 2 C and 1 Hf) to surface Ta (which had 3 N among its neighbours), 2.29 Å", "adsorbate N (which had bonds to 2 C and 1 Hf) to surface Ta (which had 3 N among its neighbours), 2.30 Å"], "energy_from_the_same_zero_eV": -3.73}, {"binding": "2 of its C are each bonded to 1 Ta of the surface; 2 of its C are each bonded to 2 Ta of the surface; 1 of its C is bonded to 3 Ta of the surface; 2 of its H are each bonded to 1 Ta of the surface. Within the adsorbate 4 Hf–C bonds opened.", "closest_bonds": ["adsorbate C (which had bonds to 2 C, 1 H and 1 Hf) to surface Ta (which had 3 N among its neighbours), 2.11 Å", "adsorbate C (which had bonds to 2 C, 1 H and 1 Hf) to surface Ta (which had 3 N among its neighbours), 2.25 Å"], "energy_from_the_same_zero_eV": -3.68}], "structure": {"about": "In Å, from the slab's nearest atom, with z along the outward normal.", "cell_ang": [[10.15, 0.0, 0.0], [-5.075, 8.79, 0.0], [0.0, 0.0, 33.0]], "adsorbate": ["Hf 3.58 3.09 2.62", "C 0.09 0.04 2.09", "C 1.18 -0.98 1.86", "C 2.54 -0.20 1.97", "C 2.20 1.23 2.29", "C 0.76 1.36 1.74", "H -0.51 -0.02 2.99", "H 1.05 -1.87 2.47", "H 3.33 -0.62 2.60", "H 2.18 1.43 3.37", "H 0.18 2.23 2.13", "C 4.07 3.86 5.36", "N 3.51 2.71 4.68", "C 3.22 1.66 5.63", "H 3.36 4.31 6.07", "H 4.99 3.62 5.92", "H 4.34 4.66 4.65", "H 2.49 1.98 6.38", "H 4.12 1.35 6.18", "H 2.82 0.78 5.13", "C 3.00 6.22 2.82", "N 2.48 4.91 2.48", "C 1.19 4.78 3.18", "H 2.41 7.04 2.34", "H 2.91 6.43 3.90", "H 4.05 6.32 2.54", "H 1.32 4.97 4.26", "H 0.44 5.48 2.78", "H 0.77 3.78 3.06", "C 6.56 3.93 2.96", "N 5.69 2.89 2.42", "C 6.11 1.62 3.02", "H 7.57 3.90 2.48", "H 6.73 3.80 4.04", "H 6.14 4.92 2.79", "H 7.11 1.32 2.67", "H 6.13 1.69 4.12", "H 5.43 0.80 2.75"], "nearest_atoms_of_the_slab": ["Ta 0.00 0.00 0.00", "Ta 2.59 1.53 0.16", "Ta 0.04 2.97 0.00", "Ta 2.59 -1.44 0.03", "Ta 2.56 7.36 0.01", "Ta 5.22 2.96 0.10", "Ta 2.58 4.46 0.09", "Ta 7.72 4.43 0.00", "Ta 7.65 1.48 -0.02", "Ta 5.16 5.86 -0.03", "Ta 0.04 5.88 -0.02", "Ta 5.19 0.01 -0.01", "N 0.91 1.50 -1.44", "N 0.91 -1.44 -1.45", "N 3.45 0.03 -1.42"]}}, "as_the_other_functionals_relaxed_it": {"rev-vdW-DF2": {"lattice_longer_by_percent": 0.3, "bond_from_its_C_to_Ta_ang": 2.1}, "vdW-DF2": {"lattice_longer_by_percent": 2.7, "binding": "2 of its C are each bonded to 1 Ta of the surface; 2 of its C are each bonded to 2 Ta of the surface; 1 of its C is bonded to 3 Ta of the surface; 2 of its N are each bonded to 1 Ta of the surface. Within the adsorbate 4 Hf–C bonds opened and 1 Hf–H bond formed.", "bond_from_its_C_to_Ta_ang": 2.15}}, "orbital_levels_from_the_vacuum_eV": {"about": "An empty level within 1.2 eV of the vacuum is left out.", "r²SCAN+rVV10": {"free_adsorbate": {"highest_filled": -4.55}}}, "notes_on_the_results": {"doubts": ["It counts as whole, but has 4 Hf–C bonds stretched by over 18%, and so has gone part of the way to a reaction."]}, "runs_below": "They are those on the slab with its adsorbate, and any that ran out of memory. The references' had like inputs, and are left out with their warnings. The first steps were stopped after six on purpose, which the DFT code can call a failure.", "run_times": ["run in the DFT code that needed more memory, 3 runs: 83 to 1,112 s each on 8 vCPUs (AMD EPYC).", "relaxations with a learned potential, and not DFT (122 atoms): 53 s on one shared H100.", "search for poses with the learned potential PET-MAD-S 1.6.0 and D3, 2 runs (122 atoms): 1,605 to 1,959 s each on 16 vCPUs (AMD EPYC).", "r²SCAN+rVV10 first steps from several poses in the DFT code, 3 runs (122 atoms): 2,150 to 3,797 s each on 8 vCPUs (Intel Xeon).", "r²SCAN+rVV10 relaxation, 5 runs (122 atoms): 798 to 2,078 s each on 8 vCPUs (AMD EPYC, Intel Xeon).", "r²SCAN+rVV10 single point (122 atoms): 2,425 s on 16 vCPUs (Intel Xeon).", "r²SCAN+rVV10 single point, 3 runs (122 atoms): 816 to 1,488 s each on 8 vCPUs (AMD EPYC, Intel Xeon).", "rev-vdW-DF2 relaxation (122 atoms): 337 s on 8 vCPUs (AMD EPYC).", "rev-vdW-DF2 single point (122 atoms): 156 s on 8 vCPUs (AMD EPYC).", "vdW-DF2 relaxation (122 atoms): 697 s on 8 vCPUs (AMD EPYC).", "vdW-DF2 single point (122 atoms): 182 s on 8 vCPUs (AMD EPYC)."]}